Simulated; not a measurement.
{"formula": "MgIn", "space_group": "Cm", "property": "Bader charges", "method": {"name": "r²SCAN, with Bader's analysis of the density", "program": "our DFT code", "known_error": "In our tests on over 100 crystals, our DFT code's and VASP's mean charges of an element differed by 0.01 e in the median, and by about 0.3 e at most, in perchlorates, where our DFT code's match a calculation with all the electrons."}, "notes": ["Sites are numbered by element in the order of the structure's list, and are given only where an element's atoms differ by 0.05 e or more.", "A Bader charge is not an oxidation state: in a salt it's usually smaller, and in an alloy it also counts how the atoms share the space.", "Our own script averages the atoms' charges, and gives any maximum of the density on a bond between two like atoms of a non-metal or metalloid to those atoms.", "Electrons between the atoms, as in an electride, count as an atom's unless the density has a maximum there."], "caution": "The crystal's structure or ground state is in some doubt; see the notes after the results.", "structure": {"cell": {"a": 11.238, "b": 3.361, "c": 7.839, "beta": 108.39}, "sites": [["Mg", "2a", 0, 0, 0], ["Mg", "2a", 0.0576, 0, 0.6065], ["Mg", "2a", 0.367, 0, 0.2668], ["In", "2a", 0.3422, 0, 0.6595], ["In", "2a", 0.6477, 0, 0.3317], ["In", "2a", 0.7186, 0, 0.936]], "relaxed_in": "r²SCAN", "starting_structure": "a calculated one from the Alexandria database"}, "values": {"mean_charges_e": {"Mg": 1.36, "In": -1.36}, "charges_of_unlike_sites_e": {"In1": -1.1, "In2": -1.55, "In3": -1.41}, "mean_basin_volumes_Å3": {"Mg": 9.1, "In": 37.7}}, "ground_state": {"method": "r²SCAN", "program": "our DFT code", "energy_above_hull_meV_per_atom": 49, "magnetic_order": "none"}, "notes_on_the_results": {"notes": ["The remaining notes are on the crystal's structure and ground state.", "The crystal lies 49 meV per atom above another structure of this formula, a measured one (COD 1538230) in space group P4/mmm."]}, "run_times": {"this_property": ["Our DFT code, r²SCAN single point with Bader charges (6 atoms, 675 k-points): 57 s on 4 vCPUs (Intel Xeon)."]}}